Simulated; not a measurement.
{"formula": "Fe2Ni3Pt3", "space_group": "Pmmm", "property": "relaxed structure and formation energy", "method": {"name": "r²SCAN", "program": "dft", "known_error": "On magnetic metals in our tests, it missed measured formation enthalpies by 0.08 eV per atom and volumes by 2% on average. Its competing phases and elements may have used any of our builds. Put on one zero, their energies agreed within 0.13 meV per atom in nine of ten, but about one magnetic run in fifty ended in another state."}, "notes": ["A learned potential took the relaxation's first steps, and DFT finished it. No distortion of lower symmetry was looked for, except any that an order of spins or orbitals brings, so the crystal may be unstable against one.", "The values with spin–orbit coupling rest on a further run, with no atom moved and the spins started along c. All the others leave it out.", "The hull is built from a list of measured and predicted phases of these elements, in the same method. Most of those were relaxed by a learned potential and then loosely by DFT, which in a few left the potential's cell as it was.", "In our tests the cohesive energies of 22 transition metals missed by 0.4 eV per atom on average, and a compound carries its elements' errors in proportion.", "The states at the Fermi level are averaged over about 0.1 eV.", "A label such as Ni1 counts that element's sites, in the structure's order.", "The formation energy is relative to ferromagnetic bcc Fe, ferromagnetic fcc Ni and fcc Pt.", "Our list of phases has no other structure of this formula, so none was compared.", "r²SCAN puts the magnetic metals Cr, Fe and Co too low in energy beside many of their compounds, so one that has been made can seem unstable, most of all where that element is among its competing phases. In our tests, the formation energies of CoSb, Co₂P, Zr₂Co, HfCo₂, FeGe, FeSi and Cr₃Si lay about 0.1 to 0.2 eV per atom above measured ones, but those of Pt's alloys with Cr or Fe (CrPt₃, FePt, FePt₃ and Fe₃Pt) lay about as far below.", "r²SCAN can give a metal moments that are too large, or that the real one lacks, and can choose the wrong order."], "values": {"formation_energy_eV_per_atom": -0.266, "energy_above_hull_meV_per_atom": 8, "cohesive_energy_eV_per_atom": 5.31, "band_gap_eV": 0.0, "states_at_fermi_level_per_eV_per_atom": 0.56, "unenhanced_sommerfeld_coefficient_mJ_per_K2_per_mol_of_atoms": 1.31, "density_g_per_cm3": 14.04, "volume_Å3_per_atom": 12.91, "magnetic_order": "ferromagnetic", "kind_of_order_is_decided_in_this_method": true, "net_moment_μB_per_formula_unit": 10.38, "formation_energy_with_spin_orbit_eV_per_atom": -0.257, "band_gap_with_spin_orbit_eV": 0.0, "states_at_fermi_level_with_spin_orbit_per_eV_per_atom": 0.55, "dimensions_of_bonding": 3, "is_polar": false, "nearest_neighbours_Å": {"Fe–Ni": 2.56, "Ni–Pt": 2.57}, "neighbours": {"Fe": "6 Ni (2 at 2.56, 2 at 2.61 and 2 at 2.72 Å) and 6 Pt (4 at 2.62 and 2 at 2.67 Å) [cuboctahedron]", "Ni1": "4 Fe at 2.56 Å, 4 Pt at 2.61 Å and 4 Ni at 2.62 Å [cuboctahedron]", "Ni2": "4 Pt at 2.57 Å, 4 Fe at 2.61 Å and 4 Ni at 2.62 Å [cuboctahedron]", "Ni3": "8 Pt (4 at 2.62 and 4 at 2.67 Å) and 4 Fe at 2.72 Å [cuboctahedron]", "Pt1": "4 Ni at 2.62 Å, 4 Fe at 2.67 Å and 4 Pt at 2.71 Å [cuboctahedron]", "Pt2": "6 Ni (2 at 2.57, 2 at 2.61 and 2 at 2.67 Å), 4 Fe at 2.62 Å and 2 Pt at 2.71 Å [cuboctahedron]"}, "shortest_distances_of_other_pairs_Å": {"Fe–Fe": 3.61}, "lowest_mixture_of_other_formulas": [{"formula": "FeNi2Pt", "space_group": "P4/mmm", "share_of_atoms": 0.5, "formation_energy_eV_per_atom": -0.242, "structure_is_from": "Alexandria"}, {"formula": "FeNiPt2", "space_group": "P4/mmm", "share_of_atoms": 0.5, "formation_energy_eV_per_atom": -0.305, "structure_is_from": "the Materials Project"}], "energy_above_that_mixture_meV_per_atom": 8}, "structure": {"cell": {"a": 3.643, "b": 3.767, "c": 7.525}, "sites": [["Fe", "2q", 0, 0, 0.2399], ["Ni", "1b", 0.5, 0, 0], ["Ni", "1e", 0, 0.5, 0], ["Ni", "1g", 0, 0.5, 0.5], ["Pt", "1d", 0.5, 0, 0.5], ["Pt", "2t", 0.5, 0.5, 0.2403]], "relaxed_in": "r²SCAN", "before_relaxation": {"source": "a calculated one from the Alexandria database", "space_group": "Pmmm", "cell": {"a": 3.695, "b": 3.786, "c": 7.54}, "sites": [["Fe", "2q", 0, 0, 0.2401], ["Ni", "1b", 0.5, 0, 0], ["Ni", "1e", 0, 0.5, 0], ["Ni", "1g", 0, 0.5, 0.5], ["Pt", "1d", 0.5, 0, 0.5], ["Pt", "2t", 0.5, 0.5, 0.24]]}}, "notes_on_the_results": {"notes": ["The relaxed crystal is itself among the listed phases, one from Alexandria."]}, "run_times": {"relaxation_and_ground_state": ["The learned potential PET-OMat, first guess at the structure, which DFT may not use (8 atoms): 9 s on 4 vCPUs (AMD EPYC).", "r²SCAN single point, 8 runs (8 atoms): from 7 s (448 k-points, light settings) to 16 s (448 k-points, spin-polarised, light settings) on 4 vCPUs (AMD EPYC), summing to 99 s.", "r²SCAN single point, 16 runs (spin-polarised): from 12 s (16 atoms, 224 k-points, light settings) to 41 s (32 atoms, 112 k-points, light settings) on 16 vCPUs, summing to 5.3 min.", "r²SCAN relaxation, 3 runs (spin-polarised): from 14 s (8 atoms, 392 k-points, 5 steps) to 50 s (16 atoms, 196 k-points, 9 steps) on 16 vCPUs (AMD EPYC), summing to 1.7 min.", "r²SCAN single point (16 atoms, 224 k-points, spin-polarised, light settings): 23 s on 16 vCPUs (AMD EPYC).", "r²SCAN single point with band energies (8 atoms, 880 k-points, bands at 352 k-points, spin-polarised): 17 s on 16 vCPUs (AMD EPYC).", "r²SCAN single point with density of states (8 atoms, 160 k-points, 1,280-point k-mesh for the density of states, spin-polarised): 14 s on 16 vCPUs (AMD EPYC).", "r²SCAN+SOC single point with density of states (8 atoms, 160 k-points, 1,280-point k-mesh for the density of states): 39 s on 16 vCPUs (AMD EPYC).", "Together these used 2.4 vCPU-hours."]}}